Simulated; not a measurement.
{"formula": "Bi2OS2", "space_group": "C2/m", "property": "one free layer's structure and bands, and the energy to peel it off the crystal", "method": {"name": "r²SCAN+rVV10, with HSE06 for the gap that is marked so", "program": "dft", "known_error": "In our tests its exfoliation energies lay within the wide scatter of measurements for three crystals and 35% under the one measurement for a fourth, the gaps of 11 monolayers were on average a fifth narrower than tunnelling spectra give on a substrate (which itself narrows them), and the ionisation energies of three dichalcogenides were within 0.15 eV of the usual values on a substrate, so that with the narrow gaps their affinities came out 0.4 to 0.6 eV too large, while wide-gap BN's ionisation energy was 1.5 eV too small. Those tests were all without HSE06."}, "notes": ["X lies along the layer's a, and Y along its b.", "Here k is in the reciprocal vectors of the layer's cell.", "The layer's other figures leave out spin–orbit coupling.", "The shortest contact between the crystal's layers is S–S.", "The layer was relaxed with about 14 Å of vacuum between its images, keeping its symmetry, and wasn't tested for distortions or unstable vibrations. Its cell is converged to about 0.3% by its stress, with any steps made between relaxations in fixed cells.", "The space group and the ground state are the bulk crystal's, as are the sizes of the errors in the later notes, though their warnings about the method hold for the layer too.", "The remaining notes are on the crystal's structure and ground state.", "Without spin–orbit coupling, the gap in r²SCAN+rVV10 of a compound of Pb, Bi or Po can be far wider than the real one, as it is in PbTe and Bi₂Te₃.", "With spin–orbit coupling a gap in r²SCAN+rVV10 is usually too narrow, so it needn't be nearer the real one than the gap without."], "caution": "Some of these results are doubtful; see the notes after them.", "structure": {"free_layer": {"layer_group_in_its_standard_setting": "p2_1/m11", "cell": {"a": 4.217, "b": 10.263, "gamma": 90.0}, "columns": ["element", "x", "y", "height_Å"], "atoms": [["Bi", 0.25, 0.0891, -1.427], ["Bi", 0.25, 0.625, -0.606], ["Bi", 0.75, 0.375, 0.606], ["Bi", 0.75, 0.9109, 1.427], ["O", 0.75, 0.5699, -0.129], ["O", 0.25, 0.4301, 0.129], ["S", 0.75, 0.2629, -1.714], ["S", 0.75, 0.8898, -1.077], ["S", 0.25, 0.1103, 1.077], ["S", 0.25, 0.7371, 1.714]], "relaxed_in": "r²SCAN+rVV10"}, "bulk_crystal": {"cell": {"a": 10.986, "b": 4.108, "c": 10.546, "beta": 102.08}, "sites": [["Bi", "4i", 0.1119, 0, 0.3828], ["Bi", "4i", 0.198, 0, 0.863], ["O", "4i", 0.2421, 0, 0.0705], ["S", "4i", 0.3476, 0, 0.4097], ["S", "4i", 0.4173, 0, 0.7959]], "relaxed_in": "r²SCAN+rVV10", "starting_structure": "a calculated one from the Alexandria database"}}, "values": {"exfoliation_energy_meV_per_Å2": 27.5, "exfoliation_energy_meV_per_atom": 119, "layer_band_gap_eV": 2.24, "layer_gap_is_direct": null, "layer_least_direct_gap_eV": 2.25, "layer_least_direct_gap_at": "Y", "layer_band_gap_hse06_eV": 2.73, "layer_band_gap_with_spin_orbit_eV": 1.74, "layer_ionisation_energy_eV": 5.49, "layer_electron_affinity_eV": 3.25, "layer_magnetic_order": "none", "layer_thickness_between_outermost_nuclei_Å": 3.43, "layer_strain_when_freed_percent": {"least": -2.7, "greatest": 2.7}, "layer_spacing_in_the_crystal_Å": 5.37, "shortest_contact_between_layers_Å": 3.49}, "ground_state": {"method": "r²SCAN+rVV10", "program": "dft", "energy_above_hull_meV_per_atom": 56, "magnetic_order": "none"}, "notes_on_the_results": {"notes": ["The layer's gap comes out indirect, with its valence top at a point near k = (0.29, 0.23) and its conduction bottom at Y, but by under 0.1 eV, too little for the method to settle.", "In HSE06, by the DFT code, at the same positions and without spin–orbit coupling, the layer's gap is 2.73 eV, direct or nearly so. The crystal's gap in HSE06 is 2.03 eV.", "In the DFT code's r²SCAN+rVV10, the layer's gap is 1.74 eV with spin–orbit coupling and 2.24 eV without.", "The remaining notes are on the crystal's structure and ground state.", "The crystal lies 56 meV per atom above another structure of this formula, one from the Materials Project in space group P4/nmm."]}, "run_times": {"this_property": ["r²SCAN+rVV10 single point, 10 runs (10 atoms): from 14 s to 25 s (both of those: 90 k-points) on 4 vCPUs (AMD EPYC), summing to 3.1 min.", "r²SCAN+rVV10 single point (10 atoms, 90 k-points): 7 s on 16 vCPUs (AMD EPYC).", "r²SCAN+rVV10 relaxation in a fixed cell, 5 runs (10 atoms, 18 k-points, cell with vacuum): from 10 s (5 steps) to 13 s (7 steps) on 16 vCPUs (AMD EPYC), summing to 58 s.", "r²SCAN+rVV10 single point with band energies, 8 runs (10 atoms, cell with vacuum): from 8 s (18 k-points, bands at 15 k-points) to 15 s (18 k-points, bands at 53 k-points) on 16 vCPUs (AMD EPYC), summing to 82 s.", "HSE06 single point with band energies (10 atoms, 18 k-points, bands at 5 k-points, cell with vacuum): 48 s on 32 vCPUs (AMD EPYC).", "HSE06 single point with band energies (10 atoms, 60 k-points, bands at 5 k-points): 26 s on 16 vCPUs (AMD EPYC).", "r²SCAN+rVV10+SOC single point with band energies, 2 runs (10 atoms, 8 k-points, cell with vacuum): 14 s (with a search for the band edges over many further k-points) and 17 s (bands at 12 k-points) on 16 vCPUs (AMD EPYC).", "Together these used 92 vCPU-minutes."]}}